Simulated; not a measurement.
{"formula": "KGdP4O12", "space_group": "P2_1", "property": "band gap", "method": {"name": "HSE06, without phonons or spin–orbit coupling", "program": "dft", "known_error": "In our tests on 19 crystals other than halides to which it gave over 6 eV, HSE06 missed the measured gap, mostly an edge of absorption, by 0.65 eV on average, and was usually too narrow."}, "notes": ["The least direct gap is taken within one spin.", "HSE06 with spin–orbit coupling isn't set up here for magnets.", "Coordinates of k are in the reciprocal axes of the conventional cell.", "The remaining notes are on the crystal's structure and ground state.", "r²SCAN can choose the wrong magnetic order, or give one to a crystal that really has none."], "caution": "The crystal's structure or ground state is in some doubt; see the notes after the results.", "structure": {"cell": {"a": 7.262, "b": 8.377, "c": 7.925, "beta": 91.75}, "sites": [["K", "2a", 0.2321, -0.0005, 0.28], ["Gd", "2a", 0.2637, 0.3146, 0.7572], ["P", "2a", 0.0644, 0.9388, 0.9033], ["P", "2a", 0.1174, 0.5673, 0.3995], ["P", "2a", 0.4, 0.7332, 0.9003], ["P", "2a", 0.4989, 0.4642, 0.3803], ["O", "2a", 0.0299, 0.7219, 0.3519], ["O", "2a", 0.038, 0.4286, 0.278], ["O", "2a", 0.0714, 0.41, 0.9628], ["O", "2a", 0.1101, 0.5106, 0.5768], ["O", "2a", 0.1818, 0.0831, 0.9272], ["O", "2a", 0.188, 0.7823, 0.8847], ["O", "2a", 0.3261, 0.5774, 0.3431], ["O", "2a", 0.3325, 0.0656, 0.6141], ["O", "2a", 0.4147, 0.5715, 0.8252], ["O", "2a", 0.4669, 0.3634, 0.5316], ["O", "2a", 0.4701, 0.7625, 0.0763], ["O", "2a", 0.4908, 0.3575, 0.2141]], "relaxed_in": "r²SCAN", "starting_structure": "a calculated one from the Materials Project"}, "values": {"band_gap_eV": 7.39, "gap_type": "indirect, but nearly direct", "valence_top_at": "zone-boundary point k = (0.5, 0, −0.5)", "conduction_bottom_at": "Γ", "least_direct_gap_eV": 7.42, "least_direct_gap_at": "Γ", "band_gap_with_spin_orbit_eV": null}, "ground_state": {"method": "r²SCAN", "program": "dft", "energy_above_hull_meV_per_atom": 0, "band_gap_eV": 5.04, "magnetic_order": "ferromagnetic", "kind_of_order_is_decided_in_this_method": false}, "notes_on_the_results": {"notes": ["Both edges belong to the majority spin.", "The remaining notes are on the crystal's structure and ground state.", "The magnetic order is undecided, since the lowest states are too close to rank with confidence."]}, "run_times": {"this_property": ["HSE06 single point with band energies (36 atoms, 16 k-points, bands at 4 k-points, spin-polarised): 91 s on 16 vCPUs (AMD EPYC)."]}}